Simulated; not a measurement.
{"formula": "AgAlSSe", "space_group": "I-42d", "property": "random alloy", "of": {"alloy": "AgAl(S1-xSex)2", "x": 0.5}, "method": {"name": "r²SCAN on a special quasirandom cell of 96 atoms, at 0 K and without the entropy of mixing; the gap is HSE06's without spin–orbit coupling, self-consistent on one k-point, plus what a dense mesh adds in the end members, and with degenerate band edges averaged", "program": "The DFT code, and icet 4.0 for the arrangement", "known_error": "In our tests on 14 alloys of tetrahedral semiconductors, the gap (with spin–orbit coupling, where that was calculated) was on average 0.2 eV narrower than the measured one (mostly at low temperature); outside the nitrides the bowing was on average 0.1 eV off, and usually too small; and six alloys' interaction parameters lay on average 0.03 eV from those fitted to phase diagrams, usually above."}, "notes": ["The gap with spin–orbit coupling is HSE06's, less the 0.02 eV that the coupling takes from the end members' gaps in r²SCAN, in proportion.", "The distances are means over each shared site's 4 nearest atoms.", "The formation energy is relative to fcc Ag, fcc Al, orthorhombic S₈ and trigonal Se."], "values": {"band_gap_eV": 2.6, "band_gap_with_spin_orbit_eV": 2.58, "gap_type": "direct", "valence_top_at": "Γ", "conduction_bottom_at": "Γ", "bowing_at_this_x_eV": 0.54, "end_members_gaps_in_this_structure_eV": {"AgAlS2": 3.16, "AgAlSe2": 2.31}, "mixing_energy_meV_per_atom": 5.8, "interaction_parameter_eV_per_shared_site": 0.046, "formation_energy_eV_per_atom": -0.821, "density_g_per_cm3": 4.47, "volume_Å3_per_atom": 22.83, "volume_above_vegards_law_percent": -0.2, "mean_nearest_neighbour_distances_Å": {"Ag–S": 2.57, "Ag–Se": 2.67, "Al–S": 2.27, "Al–Se": 2.39}}, "structure": {"cell": {"a": 5.864, "c": 10.626}, "sites": [["Ag", "4a", 0, 0, 0], ["Al", "4b", 0, 0, 0.5], [{"S": 0.5, "Se": 0.5}, "8d", 0.2911, 0.25, 0.125]], "relaxed_in": "r²SCAN", "starting_structure": "one between the relaxed AgAlS2 and AgAlSe2, both begun in the structure of AgAlS2, which is a measured one from the Crystallography Open Database"}, "ground_state": {"method": "r²SCAN", "program": "dft", "energy_above_hull_meV_per_atom": 6}, "notes_on_the_results": {"notes": ["The structure is the supercell's average, in AgAlS2's symmetry, and the atoms lie up to 0.30 Å from its sites. A learned potential took the relaxation's first steps, and DFT finished it.", "Another structure of this formula, one from OQMD in space group Cc, lies 2 meV per atom below the crystal, which counts as a tie, and has nearly the same volume."]}, "run_times": {"this_property": ["r²SCAN single point, 6 runs (8 atoms): from 5 s (245 k-points) to 20 s (96 k-points) on 4 vCPUs (AMD EPYC), summing to 72 s.", "r²SCAN relaxation, 2 runs (8 atoms, 75 k-points, 4 steps): 5 to 14 s each on 4 vCPUs (AMD EPYC).", "r²SCAN relaxation (96 atoms, 2×2×2 k-mesh, 4 steps): 1.9 min on 16 vCPUs (AMD EPYC).", "r²SCAN single point with band energies, 6 runs (8 atoms): from 5 s (75 k-points, bands at 39 k-points) to 16 s (75 k-points, bands at 49 k-points) on 4 vCPUs (AMD EPYC), summing to 51 s.", "r²SCAN single point with band energies (96 atoms, 1 k-point, bands at 9 k-points): 84 s on 16 vCPUs (AMD EPYC).", "The learned potential PET-MAD, first guess at the structure, which DFT may not use (8 atoms): 10 s on 4 vCPUs (AMD EPYC).", "The learned potential PET-MAD, relaxations of the shaken end members, with the choice of their supercell (96 atoms): 66 s on 4 vCPUs (AMD EPYC).", "HSE06 single point with band energies, 4 runs (8 atoms, bands at 4 k-points): from 19 s to 34 s (both of those: 12 k-points) on 16 vCPUs (AMD EPYC), summing to 1.9 min.", "icet and the learned potential PET-MAD, search for a special quasirandom structure, and its relaxation to start DFT from (96 atoms): 29 s on 4 vCPUs (Intel Xeon).", "r²SCAN+SOC single point with band energies, 2 runs (8 atoms, 12 k-points, bands at 4 k-points): 16 to 26 s each on 4 vCPUs (AMD EPYC).", "HSE06 single point with unfolded bands (96 atoms, 1 k-point, bands at 3 k-points): 22 min on 32 vCPUs (AMD EPYC).", "Together these used 13 vCPU-hours.", "Its runs, timed or not, include those on its pure end members."]}}